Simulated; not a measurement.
{"formula": "PbCe2Br8", "space_group": "C2/m", "property": "electric field gradients and quadrupole couplings", "method": {"name": "r²SCAN+rVV10", "program": "dft", "known_error": "In our tests on 74 crystals, none a known magnet or with a U, 83 quadrupole couplings lay typically 10% from the measured ones, but small ones can be far off, and in four salts with nearly degenerate d orbitals Fe's Mössbauer splittings were mostly 1.6 to 3 times too large."}, "notes": ["The gradients are for atoms at rest. Vzz is the tensor's principal value of largest size. A coupling is the size of eQVzz/h, for the isotope's tabulated quadrupole moment Q (Stone, IAEA, INDC(NDS)-0833, 2021). A site's number counts its element's sites in the structure's order.", "Spin–orbit coupling is left out, which can move the gradients at and beside Pb and Ce. In our tests it moved some heavy elements' by next to nothing, and Bi's in Bi₂Se₃ by over half.", "We haven't compared a gradient at Pb with measurement, so the known error doesn't cover it.", "The gradients are those of the magnetic state, whose order, uneven filling of the orbitals or slight distortion can give a site a gradient or an asymmetry that the structure's symmetry forbids. Where it makes a site's atoms differ, the largest is given. An NQR line leaves out the hyperfine field of that order, which would split it.", "The remaining notes are on the crystal's structure and ground state.", "r²SCAN leaves the 4f electron of trivalent Ce at the Fermi level, which can make an insulator a metal. A partly filled 4f shell has several states in r²SCAN, and a calculation can end in one that is up to 0.1 eV per atom above the lowest.", "r²SCAN+rVV10 can choose the wrong magnetic order, or give one to a crystal that really has none."], "caution": "Some of these results are doubtful; see the notes after them.", "structure": {"cell": {"a": 21.69, "b": 4.237, "c": 7.74, "beta": 90.38}, "sites": [["Pb", "2a", 0, 0, 0], ["Ce", "4i", 0.3388, 0, 0.6675], ["Br", "4i", 0.1097, 0, 0.548], ["Br", "4i", 0.1405, 0, 0.044], ["Br", "4i", 0.2638, 0, 0.3144], ["Br", "4i", 0.4804, 0, 0.7331]], "relaxed_in": "r²SCAN+rVV10", "starting_structure": "a calculated one from the Alexandria database"}, "values": {"sites": {"Pb": {"Vzz_1e21_V_per_m2": 17.0, "asymmetry": 0.01}, "Ce": {"Vzz_1e21_V_per_m2": null}, "Br1": {"Vzz_1e21_V_per_m2": -14.1, "asymmetry": 0.02, "Vzz_axis": "at 88° to its shortest bond (to Ce)", "isotope": "79Br", "quadrupole_coupling_size_MHz": 105, "highest_NQR_line_MHz": 52.6}, "Br2": {"Vzz_1e21_V_per_m2": -4.87, "asymmetry": 0.51, "Vzz_axis": "at 51° to its shortest bond (to Pb)", "isotope": "79Br", "quadrupole_coupling_size_MHz": 36.3, "highest_NQR_line_MHz": 18.9}, "Br3": {"Vzz_1e21_V_per_m2": -5.96, "asymmetry": 0.46, "Vzz_axis": "at 73° to its shortest bond (to Ce)", "isotope": "79Br", "quadrupole_coupling_size_MHz": 44.5, "highest_NQR_line_MHz": 23.0}, "Br4": {"Vzz_1e21_V_per_m2": 6.87, "asymmetry": 0.89, "Vzz_axis": "at 53° to its shortest bond (to Pb)", "isotope": "79Br", "quadrupole_coupling_size_MHz": 51.3, "highest_NQR_line_MHz": 28.8}}}, "ground_state": {"method": "r²SCAN+rVV10", "program": "dft", "energy_above_hull_meV_per_atom": 39, "magnetic_order": "antiferromagnetic", "kind_of_order_is_decided_in_this_method": false}, "notes_on_the_results": {"notes": ["In 10²¹ V/m², Vzz comes out as −5.46 (asymmetry 0.36) at Ce. That isn't given as a value, since the f shell may be partly filled, and this calculation can't be relied on for which of its orbitals are filled.", "Where the asymmetry is near 1, Vzz's sign and axis say little.", "The remaining notes are on the crystal's structure and ground state.", "The magnetic order is undecided, since the states that were compared may fill their orbitals differently.", "In its magnetic order, a distortion shifts atoms by up to 0.01 Å, which is averaged out in the structure that is given.", "Beside the open 4f shell of trivalent Ce, the gap in r²SCAN+rVV10 usually opens at the 4f levels, and one of this size was typically a third of HSE06's in our tests."]}, "run_times": {"this_property": ["r²SCAN+rVV10 single point with electric field gradients, 2 runs (22 atoms, 64 k-points, spin-polarised): 13 to 18 min each on 16 vCPUs (Intel Xeon).", "r²SCAN+rVV10 single point (22 atoms, 64 k-points, spin-polarised): 12 min on 16 vCPUs (Intel Xeon).", "Together these used 11 vCPU-hours."]}}